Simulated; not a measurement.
{"formula": "CaCuO2", "space_group": "Cmmm", "property": "surface energy and band edges", "of": {"face": "(1 1 1)", "terminations": ["O, with CaCu at 0.33 Å, O at 0.67 Å and CaCu at 1.01 Å beneath it as cut", "O, with O at 0.65 Å and CaCu at 0.98 Å beneath it as cut"]}, "method": {"name": "r²SCAN on a slab", "program": "dft", "known_error": "Magnets with a gap are untested, and on ten faces of other crystals ionisation energies were on average 0.8 eV too low in r²SCAN and 0.4 eV off in HSE06, and up to 1.7 and 1.1 too low."}, "notes": ["The slab was started in the crystal's magnetic order, and no other was tried at the face.", "The band edges are the crystal's own, and leave out the face's states in the gap, which either side may hold.", "The moments are sizes, for each element's outermost atoms, however deep those lie. Each is within a sphere whose radius is about 0.4 of its atom's shortest bond, so a change in that bond at the face changes the value by that alone.", "The cut breaks 22.5 Ca–O (2.43 to 2.55 Å) and 2.8 Cu–O (1.95 Å) bonds per nm², for the two new faces together.", "The slab's two sides differ, so its energy and stress are their means, and any pair of numbers is in the order of the terminations.", "The slab's atoms weren't shaken in DFT, so any distortion that orders the orbitals at the face may have been missed. In our tests with a U on six faces whose ions have a choice of orbitals, shaking lowered two surface energies, by 12 and 23%.", "The slab is bare and stoichiometric. A learned potential (PET-OMat) chose its cut and starting positions, from which r²SCAN relaxed it, with its middle held. A reconstruction may have been missed.", "The remaining notes are on the crystal's structure and ground state.", "The crystal's relaxation began in space group P2_12_12 with 16 atoms in the primitive cell, and ended within 0.03 Å of the higher symmetry of space group Cmmm.", "A real form can lie above another if it is made at high pressure or temperature. DFT can also misrank two forms, as r²SCAN puts rutile above anatase, and hcp Co above bcc.", "r²SCAN can choose the wrong magnetic order, or give one to a crystal that really has none."], "caution": "Some of these results are doubtful; see the notes after them.", "structure": {"cell": {"a": 5.408, "b": 11.029, "c": 3.143}, "sites": [["Ca", "4i", 0, 0.1357, 0], ["Cu", "4j", 0, 0.3775, 0.5], ["O", "4f", 0.25, 0.25, 0.5], ["O", "4h", 0.2461, 0, 0.5]], "relaxed_in": "r²SCAN", "starting_structure": "a calculated one from the Materials Project", "slab": {"atoms": 192, "thickness_A": 15.8, "surface_cell": {"a": 12.28, "b": 12.51, "gamma": 112.4}}}, "values": {"mean_surface_energy_J_per_m2": 0.98, "ionisation_energy_eV": [4.69, 5.32], "electron_affinity_eV": [3.82, 4.45], "filled_surface_states_above_valence_top_eV": 0.4, "empty_surface_states_below_conduction_bottom_eV": 0.25, "mean_tensile_surface_stress_averaged_over_directions_N_per_m": 1.0, "outer_atoms_move_out_from_slab_middle_A": [{"O": -0.23}, {"O": -0.32}], "moment_within_spheres_of_topmost_atoms_μB": [{"Cu": 0.06}, {"Cu": 0.04}], "their_moment_within_spheres_in_the_crystal_μB": [{"Cu": 0.52}, {"Cu": 0.52}]}, "ground_state": {"method": "r²SCAN", "program": "dft", "energy_above_hull_meV_per_atom": 57, "magnetic_order": "antiferromagnetic"}, "notes_on_the_results": {"notes": ["Relaxing moves O atoms by up to 1.2 Å, so the values are of a face that has rearranged, and may no longer end as it was cut.", "The slab has a gap of at most 0.3 eV. That may be because its faces have states of their own or charge passes between them, but also because its d or f electrons have filled other orbitals than in the crystal, so all its values are doubtful.", "HSE06 wasn't run on this slab, and so gives no band edges, but it gives the crystal a gap of 2.89 eV.", "Another cut of this face gives 0.98 J/m².", "The remaining notes are on the crystal's structure and ground state.", "Another structure of this formula, one from the Materials Project in space group P4/mmm, lies 49 meV per atom below the crystal.", "Without a U, the gap in r²SCAN of a compound with moments on an open d shell can be several times too narrow."]}, "run_times": {"this_property": ["The learned potential PET-OMat, first guess at the structure, which DFT may not use (32 atoms): 9 s on 4 vCPUs (Intel Xeon).", "The learned potential PET-OMat, screening and relaxations of candidate slabs, 6 runs: from 7 s (at most 96 atoms) to 6.9 min (at most 96 atoms, 8 faces) on 16 vCPUs, summing to 18 min.", "r²SCAN single point, 6 runs (spin-polarised, cell with vacuum): from 4.2 min (192 atoms, 9 k-points) to 25 min (192 atoms, 27 k-points) on 32 vCPUs, summing to 69 min.", "r²SCAN single point, 10 runs (spin-polarised): from 17 s (32 atoms, 108 k-points) to 4.4 min (192 atoms, 9 k-points, cell with vacuum) on 16 vCPUs (AMD EPYC), summing to 14 min.", "r²SCAN relaxation in a fixed cell, 7 runs (spin-polarised, cell with vacuum): from 45 s (64 atoms, 10 k-points, 5 steps) to 11 min (128 atoms, 8 k-points, 6 steps) on 16 vCPUs (AMD EPYC), summing to 37 min.", "r²SCAN relaxation in a fixed cell, 2 runs (12 k-points, spin-polarised, cell with vacuum, 5 steps): 6.5 min (128 atoms) and 12 min (192 atoms) on 32 vCPUs (AMD EPYC).", "r²SCAN single point with band energies, 2 runs (192 atoms, spin-polarised, cell with vacuum): 14 min (9 k-points, bands at 14 k-points) and 44 min (27 k-points, bands at 10 k-points) on 32 vCPUs.", "r²SCAN single point with band energies, 2 runs (spin-polarised, cell with vacuum): 3.4 min (96 atoms, 18 k-points, bands at 18 k-points) and 12 min (192 atoms, 9 k-points, bands at 14 k-points) on 16 vCPUs (AMD EPYC).", "r²SCAN single point with band energies, 2 runs (16 atoms, bands at 1 k-point, spin-polarised): 10 s (48 k-points) and 16 s (135 k-points) on 4 vCPUs (AMD EPYC).", "HSE06 single point with band energies (16 atoms, 48 k-points, bands at 6 k-points, spin-polarised): 42 s on 16 vCPUs (AMD EPYC).", "HSE06 single point, unfinished (64 atoms, 6 k-points, spin-polarised, cell with vacuum): 13 h on 16 vCPUs (AMD EPYC).", "r²SCAN relaxation in a fixed cell, unfinished (128 atoms, 8 k-points, spin-polarised, cell with vacuum): 11 h on 16 vCPUs (AMD EPYC).", "Together these used 472 vCPU-hours.", "These runs were for 5 cuts of its faces together."]}}